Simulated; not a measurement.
{"formula": "RbLiUCl5", "space_group": "C2/c", "property": "magnetic ground state among collinear orders", "method": {"name": "r²SCAN+U (U = 1 eV on uranium)", "program": "dft", "known_error": "On oxides and halides of Ce and uranium we have tested it on only two measured magnets, which are too few to give its error."}, "notes": ["The moments are spins alone, and a site's is that within a sphere whose radius is about 0.4 of its atom's shortest bond.", "The values with spin–orbit coupling rest on a further run, with no atom moved and the spins started along c. All the others leave it out. A small change in an actinide's spin doesn't show that the coupling matters little.", "The moments on uranium are the spins alone, without the orbital moment, which opposes the spin and is usually as large or larger. The real moments on uranium, and their order, may be quite different, or they may vanish.", "In our tests on UO₂, CeO₂ and CeF₃, the gap in r²SCAN+U was about 1 to 3 eV too narrow (against the measured gaps in Chen and Kaltsoyannis, J. Phys. Chem. C 126, 11426, 2022; Lukens et al., Chemical Science, 2023; and Itoh et al., Journal of Luminescence, 2009).", "With spin–orbit coupling a gap in r²SCAN+U is usually too narrow, so it needn't be nearer the real one than the gap without."], "caution": "Some of these results are doubtful; see the notes after them.", "values": {"magnetic_order": "ferromagnetic", "kind_of_order_is_decided_in_this_method": false, "net_moment_μB_per_formula_unit": 3.0, "magnetisation_T": 0.13, "site_moments_μB": {"U": 2.72}, "with_spin_orbit": {"sizes_of_spin_moments_μB": {"U": 2.61}, "net_spin_moment_μB_per_formula_unit": 2.9}, "without_it_on_the_same_k_points": {"sizes_of_spin_moments_μB": {"U": 2.72}, "net_spin_moment_μB_per_formula_unit": 3.0}, "list_of_orders": [{"order": "spins opposed in none of the U–U pairs at 5.10 Å and all at 7.61 Å", "energy_meV_per_magnetic_atom": -0.4}, {"order": "parallel spins", "energy_meV_per_magnetic_atom": 0}, {"order": "spins opposed in none of the U–U pairs at 5.10 Å and half at 7.61 Å", "energy_meV_per_magnetic_atom": 0.1}, {"order": "spins opposed in half of the U–U pairs at 5.10 Å and none at 7.61 Å", "energy_meV_per_magnetic_atom": 1.3}, {"order": "spins opposed in all of the U–U pairs at 5.10 Å and all at 7.61 Å", "energy_meV_per_magnetic_atom": 2.0}]}, "structure": {"cell": {"a": 9, "b": 12.27, "c": 10.2, "beta": 112.59}, "sites": [["Rb", "4e", 0, 0.3529, 0.25], ["Li", "4e", 0, 0.6891, 0.25], ["U", "4a", 0, 0, 0], ["Cl", "4e", 0, 0.089, 0.25], ["Cl", "8f", 0.1128, 0.2017, 0.6183], ["Cl", "8f", 0.1862, 0.4298, 0.9262]], "relaxed_in": "r²SCAN+U (U = 1 eV on uranium)", "starting_structure": "a calculated one from the Alexandria database"}, "ground_state": {"method": "r²SCAN+U", "program": "dft", "energy_above_hull_meV_per_atom": 51}, "notes_on_the_results": {"notes": ["By their coarse meshes of k-points, the list's energies can be several meV off.", "The magnetic order is undecided, since the lowest states are too close to rank with confidence. One of them has opposed spins and no net moment, and the values are for another.", "This is the lowest state found from nine collinear starts. The list's distances and energies, per U, are from rougher runs with fewer k-points, on the structure relaxed from parallel spins. With the full k-points, and relaxed only where that promised a gain, the best other state lies within 0.1 meV per U of it. In the rougher runs, an opposed order at +2.0 meV per U has a gap in r²SCAN+U that is 0.20 eV wider than parallel spins'. The list leaves out further states, from +1.3 up.", "The electrons with a U may settle in several states, and this is the lowest that a search found in this cell."]}}